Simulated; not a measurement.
{"formula": "Ni3Ti(PO4)4", "space_group": "Pm", "property": "orbital make-up of the electronic states", "method": {"name": "r²SCAN+U (U = 2.4 eV on Ni and 1.4 eV on Ti), with Löwdin's projections of the states", "program": "our DFT code", "known_error": "In our tests on eleven compounds of Cr to Ni, VASP's U, which acts on other orbitals than our DFT code's, gave the d states 1 to 9 points more of the valence edge, in one made the lowest empty state another band's, and moved the d states' centre up by up to 0.4 eV and the anion's p down by up to 0.6 in the five where those were compared, while another choice of orbitals often changes a share by 10 to 60% of itself."}, "notes": ["Our DFT code projects the states on free atoms' orbitals, made orthogonal by Löwdin's method, and our own script averages over energy, so counts and shares are approximate.", "A shell's centre is the mean energy of the middle 80% of its filled states, over all its element's atoms, and its marks are the means around their 10% and 90% points. Its count includes its share of the bonds, so a formally empty shell has one too.", "What a shell has below the lowest energy that is counted, as in the 2s bands of N, O and F, is left out, so its count can be short.", "Energies are from the Fermi level, and states are counted down to −12 eV. A shell may have gaps between its marks, so its centre is a mean and needn't be a level. Weight in a distant band can pull a mark far out, and the centre too.", "The U lowers the filled states of the shell that it acts on and raises the empty ones, so these figures depend on its size.", "Densities of states are of both spins, and are converged to about 5%, except beside narrow peaks and in dips. Those at the Fermi level are averaged over about 0.1 eV, so beside a steep edge they take in its tail.", "The rest of the states lies in shells that aren't named, such as most elements' outer s, or in no orbital, as between the atoms. Most metals' empty p shells aren't projected on, so their neighbours' counts and shares take in part of that weight.", "The remaining notes are on the crystal's structure and ground state.", "r²SCAN+U can choose the wrong magnetic order, or give one to a crystal that really has none."], "caution": "The crystal's structure or ground state is in some doubt; see the notes after the results.", "values": {"filled_shells": {"Ni 3d": {"electrons_per_atom": 8.1, "centre_eV": -3.05, "lower_mark_eV": -5.6, "upper_mark_eV": -1.0}, "Ti 3d": {"electrons_per_atom": 1.9, "centre_eV": -4.19, "lower_mark_eV": -7.4, "upper_mark_eV": -1.5}, "P 3p": {"electrons_per_atom": 1.0, "centre_eV": -5.52, "lower_mark_eV": -6.8, "upper_mark_eV": -2.5}, "O 2p": {"electrons_per_atom": 5.0, "centre_eV": -3.39, "lower_mark_eV": -6.9, "upper_mark_eV": -0.8}}, "states_at_the_fermi_level_per_eV_per_atom": 0.086, "mean_states_per_eV_per_atom_in_ranges_from_the_fermi_level": {"−1.5 to 0 eV": 0.62, "−0.3 to 0 eV": 0.22, "0 to 0.3 eV": 0.14, "0 to 1.5 eV": 0.056}, "shares_at_the_fermi_level_percent": {"O 2p": 71, "Ni 3d": 24, "Ti 3d": 1, "P 3p": 1, "the rest": 3}, "states_at_the_fermi_level_per_eV_per_atom_of_its_element": {"Ni 3d": 0.17, "Ti 3d": 0.022, "P 3p": 0.004, "O 2p": 0.091}}, "structure": {"cell": {"a": 4.746, "b": 5.712, "c": 9.704, "beta": 90.34}, "sites": [["Ni", "1a", 0, 0, 0], ["Ni", "1a", 0.3793, 0, 0.5023], ["Ni", "1b", 0.5026, 0.5, 0.0493], ["Ti", "1b", 0.8853, 0.5, 0.5486], ["P", "1a", 0.5487, 0, 0.1802], ["P", "1a", 0.8465, 0, 0.6881], ["P", "1b", 0.0456, 0.5, 0.8733], ["P", "1b", 0.3127, 0.5, 0.3624], ["O", "1a", 0.1599, 0, 0.6694], ["O", "1a", 0.2293, 0, 0.1611], ["O", "1a", 0.6024, 0, 0.3339], ["O", "1a", 0.7638, 0, 0.8387], ["O", "1b", 0.0945, 0.5, 0.7161], ["O", "1b", 0.2668, 0.5, 0.2093], ["O", "1b", 0.6242, 0.5, 0.4004], ["O", "1b", 0.7276, 0.5, 0.8893], ["O", "2c", 0.1584, 0.295, 0.4383], ["O", "2c", 0.1999, 0.2905, 0.9419], ["O", "2c", 0.7005, 0.209, 0.1078], ["O", "2c", 0.701, 0.2111, 0.6093]], "relaxed_in": "r²SCAN+U (U = 2.4 eV on Ni and 1.4 eV on Ti)", "starting_structure": "a calculated one from the Alexandria database"}, "ground_state": {"method": "r²SCAN+U", "program": "our DFT code", "energy_above_hull_meV_per_atom": 96, "magnetic_order": "ferromagnetic", "kind_of_order_is_decided_in_this_method": false}, "notes_on_the_results": {"notes": ["Within 1.5 eV of the Fermi level the density of states, per eV and atom and averaged over about 0.1 eV, is highest (0.92) at −0.95 eV. Within 1.5 eV of the Fermi level it is lowest (0.000) at the upper end of that range.", "The remaining notes are on the crystal's structure and ground state.", "The magnetic order is undecided, since the lowest states are too close to rank with confidence.", "The electrons with a U may settle in several states, and this is the lowest that a search found in this cell.", "The ground state's Fermi level lies about 0.6 eV below a gap of about 2.2 eV, with 2 holes between them for every 24 atoms.", "The crystal comes out as a metal with its U, which suits insulators: a U favours moments, and an order of charges or orbitals that would open a gap can be missed."]}, "run_times": {"this_property": ["Our DFT code, r²SCAN+U single point with density of states (24 atoms, 192 k-points, 1,176-point k-mesh for the density of states, spin-polarised): 6.4 min on 16 vCPUs (AMD EPYC)."]}}